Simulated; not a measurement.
{"formula": "SrCeN2", "space_group": "R-3m", "property": "lattice thermal conductivity", "of": {"temperature_K": 300}, "method": {"name": "the phonons' Boltzmann equation with three-phonon, four-phonon and isotope scattering, and wave-like tunnelling between branches, on forces from r²SCAN", "program": "The DFT code, phono3py 4.13 and FourPhonon 1.3, with our own scripts for the force constants", "known_error": "In our test of r²SCAN near 300 K on 44 crystals that are bonded in three dimensions, it lay typically 13% above single crystals' measured values and 50% above polycrystals', and one in ten was off by a factor of 2."}, "notes": ["The conductivity is a mean over directions, for the perfect lattice as it is at 0 K, whether or not that survives to this temperature.", "The force constants were fitted to the forces in 108 randomly displaced supercells, with Born charges found by perturbation theory with r²SCAN.", "The strongest bonds set the cubic forces' share, which says little of a loosely held atom.", "The carriers' medians are weighted by the heat that each mode carries, and that of the free path needn't be the product of the other two. These medians follow whichever modes still carry the heat, so more scattering can raise them.", "Branches are counted from the lowest at each wavevector.", "The phonons' mesh has 3,249 wavevectors, and a listed mode's share of the heat is that of all its equivalent wavevectors together. The modes nearest Γ also stand for the longer waves that the mesh misses, so their shares, and those of the lowest frequencies, depend on the mesh.", "Tunnelling between branches is in the conductivity, and is left out of the shares of the heat and of the medians.", "Wavevectors q are in the reciprocal axes of the conventional cell.", "The remaining notes are on the crystal's structure and ground state.", "The gap in r²SCAN is typically 20 to 30% too narrow, by our tests."], "values": {"conductivity_W_per_m_K": 6.4, "conductivity_by_axis_W_per_m_K": {"a": 7.0, "b": 7.0, "c": 5.3}, "isotopically_pure_conductivity_W_per_m_K": 6.5, "conductivity_in_100_nm_grains_W_per_m_K": 4.8, "conductivity_by_axis_within_one_100_nm_grain_W_per_m_K": {"a": 5.3, "b": 5.3, "c": 3.6}, "frequency_below_which_heat_is_carried_in_100_nm_grains_cm-1": {"50%": 98, "90%": 235}, "percent_of_heat_by_the_lowest_three_branches_in_100_nm_grains": 65, "lattice_thermal_diffusivity_mm2_per_s": 3.0, "isochoric_heat_capacity_MJ_per_m3_K": 2.15, "heat_carriers": {"median_free_path_nm": 18, "median_speed_km_per_s": 2.9, "median_lifetime_ps": 5.9, "percent_of_heat_capacity_that_carries_half_the_heat": 2.2}, "frequency_below_which_heat_is_carried_cm-1": {"50%": 82, "90%": 184}, "percent_of_heat_by_frequency_cm-1": {"0 to 50": 29, "50 to 100": 34, "100 to 150": 23, "150 to 200": 5, "200 to 250": 2, "250 to 300": 2, "over 300": 4}, "percent_of_heat_by_branch": {"1": 15, "2": 34, "3": 24, "4": 9, "5": 7, "6": 3, "7 to 12": 8}, "modes_that_carry_the_most_heat": [{"branch": 3, "at": "q = (1/19, 0, 0)", "equivalent_wavevectors": 6, "frequency_cm-1": 34, "speed_km_per_s": 6.0, "lifetime_ps": 36, "percent_of_heat": 4.1}, {"branch": 2, "at": "q = (1/19, 0, 0)", "equivalent_wavevectors": 6, "frequency_cm-1": 19, "speed_km_per_s": 3.3, "lifetime_ps": 82, "percent_of_heat": 2.8}, {"branch": 3, "at": "q = (0, 1/19, 1/3)", "equivalent_wavevectors": 6, "frequency_cm-1": 48, "speed_km_per_s": 5.6, "lifetime_ps": 25, "percent_of_heat": 2.3}, {"branch": 3, "at": "q = (0, 0, 1/3)", "equivalent_wavevectors": 2, "frequency_cm-1": 36, "speed_km_per_s": 5.7, "lifetime_ps": 50, "percent_of_heat": 2.1}, {"branch": 1, "at": "q = (1/19, 0, 1/3)", "equivalent_wavevectors": 6, "frequency_cm-1": 28, "speed_km_per_s": 3.3, "lifetime_ps": 62, "percent_of_heat": 2.0}, {"branch": 2, "at": "q = (0, 1/19, 1/3)", "equivalent_wavevectors": 6, "frequency_cm-1": 29, "speed_km_per_s": 3.5, "lifetime_ps": 52, "percent_of_heat": 1.9}, {"branch": 2, "at": "q = (1/19, 0, 1/3)", "equivalent_wavevectors": 6, "frequency_cm-1": 29, "speed_km_per_s": 3.5, "lifetime_ps": 47, "percent_of_heat": 1.6}, {"branch": 1, "at": "q = (1/19, 0, 0)", "equivalent_wavevectors": 6, "frequency_cm-1": 16, "speed_km_per_s": 2.9, "lifetime_ps": 53, "percent_of_heat": 1.4}], "heat_capacity_weighted_anharmonic_linewidth_percent_of_frequency": 3.5, "cubic_forces_at_classical_thermal_displacements_percent_of_harmonic": 14, "four_phonon_percent_of_heat_carrying_phonons_scattering": 8, "tunnelling_percent_of_conductivity": 3}, "structure": {"cell": {"a": 3.638, "c": 17.948}, "sites": [["Sr", "3a", 0, 0, 0], ["Ce", "3b", 0, 0, 0.5], ["N", "6c", 0, 0, 0.2357]], "relaxed_in": "r²SCAN", "starting_structure": "a measured one from the Crystallography Open Database"}, "ground_state": {"method": "r²SCAN", "program": "dft", "energy_above_hull_meV_per_atom": 0, "magnetic_order": "none"}, "notes_on_the_results": {"notes": ["The conductivity would be 9% higher without four-phonon scattering, and 2% lower in the relaxation-time approximation.", "Our own correction for the longest sound waves, which phono3py's mesh samples poorly, gives 9% of the conductivity.", "The grains' walls are taken to scatter every phonon. The conductivity in grains includes 0.22 W/(m K) of tunnelling, which was calculated again with the walls' scattering added to the modes' widths. The values by axis within one grain include tunnelling.", "Tunnelling isn't calculated again for the mean values without four-phonon scattering and with one isotope of each element, but is held at 0.22 W/(m K).", "By the fitted force constants, the lowest optical mode at Γ is 97 cm⁻¹, moving the atoms mostly perpendicular to c, with 63% of its kinetic energy on Sr and 36% on Ce; and the lowest mode of the waves that double the cell, at q = (0, 0, 3/2), is 65 cm⁻¹, moving the atoms mostly perpendicular to c, with 95% of its kinetic energy on Ce. A mode can be low because its atoms are heavy, so these shares needn't show which atom is held most loosely.", "A separate calculation of its harmonic spectrum, by frozen waves, found no imaginary mode at its own wavevectors."]}, "run_times": {"this_property": ["Drawing of randomly displaced supercells: 1 s on 4 vCPUs (Intel Xeon).", "r²SCAN single point, 14 runs (32 atoms): from 25 s (18 k-points) to 54 s (36 k-points) on 16 vCPUs (AMD EPYC), summing to 9.0 min.", "r²SCAN single point, 98 runs: from 31 s (16 atoms, 3×3×3 k-mesh) to 2.5 min (32 atoms, 15 k-points) on 4 vCPUs (AMD EPYC), summing to 97 min.", "r²SCAN DFPT permittivity and Born charges with their ground state (4 atoms, 242 k-points, 1,936-point k-mesh for the field's response in a reduced basis, 3,872-point k-mesh for the sum of the electric susceptibility): 6.6 min on 4 vCPUs (Intel Xeon).", "phono3py and FourPhonon, phonon Boltzmann transport with three-phonon scattering and randomly sampled four-phonon processes, after a fit of force constants to given forces (4 atoms, 3,249 three-phonon q-points): 3.2 min on 16 vCPUs (AMD EPYC).", "Together these used 10 vCPU-hours."]}}